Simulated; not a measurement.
{"material": "amorphous SiO₂/largely crystalline HfO₂ with an oxide layer of Y, at 3.6×10¹⁴ cations/cm²", "family": "thinner and thicker dipole layers between amorphous silica and largely crystalline hafnia", "design": {"dopant": "Y", "codopant": null, "share": 50, "cations": 4}, "added_cations_1e14_per_cm2": {"Y": 3.63}, "method": "Learned potentials made this structure. NEP89 quenched the two films, and PET-MAD relaxed them, and then, with every mass set to 25 u, melted the middle of the stack at 5000 K, held it at 3200 K for 4.5 ps, cooled it to 1400 K in 9 ps and then to 100 K, and relaxed it. r²SCAN at 500 eV (PAW, Γ point, dipole correction) then relaxed it for up to 12 steps, towards 0.12 eV/Å. Atoms tagged 0 stayed where the potentials put them, and those tagged 2 moved as one body. The undoped stacks' and crystalline oxides' values were calculated beforehand in the DFT code, with the same PAW files. A threshold shift is the vacuum step of a blank, which is the same stack with a layer of HfO₂, less this stack's. The blank's layer has as many cations as this one. What HSE06 adds to the blank is taken from a blank with eight. No cell was tested for whether bonds still join the silica to the hafnia.", "check_against_measurements": "At this dose the method failed its check. With La, Al and Y, mean shifts from the blank were 0.165 V off, where predicting no shift gives 0.166, though the three came out in the measured order. From the stack with no layer, which wasn't the check's zero, they were 0.05 V off. The measured values were interpolated or scaled from other doses, and the other elements and quantities are unchecked at this one. Measured with Y alone, in other stacks: −0.14 V for 0.1 nm of its oxide, and −0.22 V for 0.7 nm (Zheng et al., IEEE Transactions on Electron Devices, 2022).", "limits": "There is no silicon channel, gate metal or fixed charge, and the layer was put at the interface by hand. The potentials have no explicit long-range electrostatics. PET-MAD's energies favour large dipoles more than r²SCAN's do, so it probably exaggerates differences between layers. The slab's free faces can set its gap. The melt's height is fixed by an assumed volume for each oxide, which the added thickness mostly repeats.", "note": "This is one small glass. Its step scatters from glass to glass by 0.6 to 1.2 V, depending on the layer, so only the mean of many is a prediction. A state's shares are as the DFT code divides it among the atoms, and another division would give other shares.", "zero_of_the_shifts": "The blank only adds HfO₂ to HfO₂, which should shift nothing, yet its vacuum step lies 0.21 ± 0.05 V from that of the stack with no layer, for an unknown cause. So the zero of these shifts is unsure by about that much, and those from the blank were mostly more negative than the measured ones. This layer's mean shift is negative from the blank and positive from the stack with no layer, so the calculation doesn't show which way it moves a threshold.", "threshold_shift_of_all_cells_V": {"mean": -0.165, "standard_error": 0.071, "cells": 128, "mean_from_the_stack_with_no_layer": 0.048}, "r2SCAN": {"vacuum_step_hafnia_less_silica_eV": -1.514, "slab_gap_eV": 3.964, "highest_filled_state_shares": {"O": 0.91, "Si": 0.0, "Hf": 0.05, "Y": 0.03}, "lowest_empty_state_shares": {"O": 0.39, "Si": 0.0, "Hf": 0.6, "Y": 0.0}, "threshold_shift_V": -0.478, "largest_force_left_eV_per_angstrom": 0.099, "dopants": {"Y": {"effective_coordination_number": 4.8, "oxygen_bond_angstrom": 2.254, "share_of_its_oxygens_on_Si": 0.65, "share_of_its_oxygens_on_Hf": 0.65}}, "Si_O_Si_bridges": 41, "oxygens_on_one_Si": 14, "O_O_bonds": 0}, "structure_from_the_learned_potentials": {"cell_angstrom": [10.5, 10.5, 28.0], "elements": "O O O Si O Si O Si O O O Si Si O Si O Si O O Si O O O Si Si O O O Si Si O Si O Si O Si O Si O Si O O Si O Si O O O O Si O O O O O O O O O O Si O Si O Si O O O O O Si O Hf Hf O Hf O O O O O O Hf O Hf Hf O Hf O Hf O O O O O Hf Hf Hf O O Hf O Hf O O O O Hf Hf O O O Hf O O O Hf O O Hf O O O Hf O O O O O O Hf O Hf O O O Hf O O Hf O O Hf O Y Y O O O O Y Y O O", "tags": "1110100110100011111010010000001110010101011001001011010100111100100011102221121221221211112211121112121211212121221211222122212121112122121212211111111111", "positions_angstrom": [[2.878, 5.663, 10.096], [3.347, 4.222, 12.257], [4.931, 0.226, 10.07], [3.048, 6.274, 8.609], [6.006, 6.301, 10.235], [3.704, 4.766, 6.144], [3.866, 1.414, 7.654], [3.901, 7.762, 14.154], [0.521, 2.884, 11.629], [5.513, 8.206, 5.529], [9.699, 7.615, 15.334], [8.765, 9.824, 6.462], [5.03, 0.634, 8.471], [2.208, 0.648, 5.705], [8.295, 6.848, 15.539], [3.207, 9.196, 13.747], [5.675, 7.387, 9.117], [5.332, 9.366, 12.155], [7.588, 10.264, 11.291], [8.962, 6.721, 6.653], [7.304, 6.428, 14.294], [8.94, 5.704, 7.933], [10.147, 10.12, 5.617], [2.429, 5.709, 15.707], [7.987, 1.631, 8.448], [7.657, 6.452, 5.682], [0.04, 3.918, 9.09], [5.44, 9.821, 7.58], [5.764, 9.775, 5.972], [8.961, 4.293, 8.729], [4.262, 2.918, 17.381], [6.133, 9.757, 10.834], [2.087, 9.92, 10.258], [3.611, 1.467, 6.054], [2.461, 5.691, 5.541], [6.024, 5.679, 13.597], [8.666, 0.412, 7.652], [9.053, 0.328, 10.862], [1.766, 6.825, 7.788], [0.892, 10.313, 9.281], [6.324, 6.992, 7.726], [7.839, 4.411, 9.963], [3.487, 4.25, 10.67], [6.371, 1.542, 8.521], [6.106, 6.777, 6.121], [9.922, 0.683, 12.186], [8.414, 3.063, 7.799], [5.112, 5.533, 5.718], [4.855, 6.772, 13.246], [1.471, 6.856, 6.179], [6.415, 8.677, 9.702], [9.949, 9.824, 9.944], [4.819, 0.511, 5.377], [7.409, 7.881, 16.482], [8.879, 8.308, 7.058], [5.074, 3.941, 10.286], [3.632, 4.993, 7.764], [3.628, 3.132, 5.731], [5.376, 4.517, 14.652], [2.523, 3.12, 9.99], [0.306, 1.852, 12.91], [9.372, 7.475, 18.219], [1.202, 9.896, 6.124], [1.726, 8.403, 5.644], [6.412, 4.812, 10.662], [1.096, 9.805, 7.728], [4.09, 7.516, 8.807], [7.354, 10.024, 5.645], [8.61, 1.618, 9.959], [0.75, 1.444, 9.265], [0.912, 2.86, 10.012], [10.402, 6.494, 5.911], [4.074, 9.379, 22.189], [9.331, 9.374, 22.201], [5.221, 0.626, 22.623], [3.212, 9.455, 18.612], [4.631, 1.373, 13.041], [0.295, 2.374, 20.804], [9.382, 2.095, 16.93], [5.546, 5.878, 20.804], [5.217, 4.129, 22.618], [1.494, 7.751, 18.915], [4.07, 5.876, 22.188], [8.077, 2.374, 20.618], [5.548, 0.944, 17.306], [1.412, 0.626, 21.086], [6.874, 4.074, 18.999], [0.244, 8.341, 16.922], [2.001, 4.264, 15.191], [8.188, 5.852, 18.435], [0.298, 9.376, 20.806], [8.072, 5.878, 20.617], [1.65, 0.495, 18.997], [1.903, 1.738, 16.492], [9.427, 4.213, 18.427], [1.407, 7.625, 21.082], [5.594, 4.126, 16.657], [2.59, 2.182, 18.378], [3.99, 7.452, 18.642], [2.781, 0.631, 22.562], [2.229, 0.149, 15.335], [10.474, 7.621, 22.616], [2.515, 6.069, 18.524], [5.216, 7.627, 22.619], [4.384, 0.668, 15.673], [6.815, 2.589, 16.85], [8.035, 0.627, 22.579], [5.414, 7.518, 17.202], [4.071, 2.376, 22.191], [7.104, 0.712, 18.929], [2.82, 5.873, 20.599], [10.162, 2.353, 14.326], [1.408, 4.124, 21.084], [2.826, 9.387, 20.601], [7.862, 0.594, 14.114], [5.552, 9.379, 20.809], [8.165, 2.605, 18.509], [4.094, 0.808, 18.726], [2.777, 4.128, 22.557], [9.329, 2.372, 22.201], [0.292, 5.873, 20.801], [6.363, 5.76, 17.328], [8.032, 7.627, 22.574], [6.662, 4.127, 21.1], [10.474, 4.123, 22.618], [1.85, 1.289, 13.368], [2.824, 2.374, 20.6], [9.572, 9.881, 17.447], [2.778, 7.628, 22.551], [8.713, 5.43, 16.279], [7.825, 9.278, 18.203], [0.342, 10.04, 15.253], [9.326, 5.872, 22.2], [4.898, 8.165, 15.365], [8.031, 4.126, 22.574], [8.081, 9.384, 20.618], [9.102, 0.596, 15.587], [10.478, 0.623, 22.621], [6.846, 7.595, 18.982], [6.666, 0.628, 21.103], [3.749, 5.679, 16.748], [5.551, 2.376, 20.81], [6.661, 7.627, 21.101], [1.868, 4.106, 18.813], [10.416, 3.844, 16.235], [3.561, 3.001, 13.872], [2.645, 6.828, 14.593], [5.282, 9.426, 17.819], [2.261, 9.2, 16.807], [6.541, 4.878, 12.292], [3.341, 10.493, 11.882], [5.902, 10.404, 14.133], [1.267, 6.19, 16.782], [7.231, 10.46, 16.505]]}, "structure_after_r2SCAN": {"cell_angstrom": [10.5, 10.5, 28.0], "elements": "O O O Si O Si O Si O O O Si Si O Si O Si O O Si O O O Si Si O O O Si Si O Si O Si O Si O Si O Si O O Si O Si O O O O Si O O O O O O O O O O Si O Si O Si O O O O O Si O Hf Hf O Hf O O O O O O Hf O Hf Hf O Hf O Hf O O O O O Hf Hf Hf O O Hf O Hf O O O O Hf Hf O O O Hf O O O Hf O O Hf O O O Hf O O O O O O Hf O Hf O O O Hf O O Hf O O Hf O Y Y O O O O Y Y O O", "tags": "1110100110100011111010010000001110010101011001001011010100111100100011102221121221221211112211121112121211212121221211222122212121112122121212211111111111", "positions_angstrom": [[2.872, 5.63, 10.083], [3.35, 4.122, 12.208], [4.905, 0.191, 10.046], [3.048, 6.274, 8.609], [5.98, 6.238, 10.213], [3.704, 4.766, 6.144], [3.866, 1.414, 7.654], [3.682, 7.667, 13.89], [0.439, 2.874, 11.576], [5.513, 8.206, 5.529], [9.421, 7.608, 15.109], [8.765, 9.824, 6.462], [5.03, 0.634, 8.471], [2.208, 0.648, 5.705], [8.031, 6.826, 15.325], [2.969, 9.092, 13.502], [5.667, 7.345, 9.117], [5.255, 9.28, 12.099], [7.531, 10.233, 11.241], [8.962, 6.721, 6.653], [7.058, 6.415, 14.087], [8.94, 5.704, 7.933], [10.147, 10.12, 5.617], [2.175, 5.639, 15.446], [7.987, 1.631, 8.448], [7.657, 6.452, 5.682], [0.04, 3.918, 9.09], [5.44, 9.821, 7.58], [5.764, 9.775, 5.972], [8.961, 4.293, 8.729], [3.955, 2.834, 17.156], [6.086, 9.707, 10.81], [2.018, 9.852, 10.211], [3.611, 1.467, 6.054], [2.461, 5.691, 5.541], [5.809, 5.577, 13.45], [8.666, 0.412, 7.652], [8.992, 0.279, 10.813], [1.766, 6.825, 7.788], [0.83, 10.285, 9.261], [6.324, 6.992, 7.726], [7.829, 4.382, 9.948], [3.471, 4.196, 10.624], [6.371, 1.542, 8.521], [6.106, 6.777, 6.121], [9.879, 0.614, 12.121], [8.414, 3.063, 7.799], [5.112, 5.533, 5.718], [4.644, 6.651, 13.018], [1.471, 6.856, 6.179], [6.407, 8.631, 9.695], [9.88, 9.785, 9.882], [4.819, 0.511, 5.377], [7.129, 7.873, 16.249], [8.879, 8.308, 7.058], [5.035, 3.879, 10.171], [3.632, 4.993, 7.764], [3.628, 3.132, 5.731], [5.194, 4.469, 14.556], [2.492, 3.07, 9.958], [0.205, 1.824, 12.817], [9.064, 7.455, 17.988], [1.202, 9.896, 6.124], [1.726, 8.403, 5.644], [6.37, 4.732, 10.597], [1.096, 9.805, 7.728], [4.09, 7.516, 8.807], [7.354, 10.024, 5.645], [8.589, 1.609, 9.959], [0.705, 1.416, 9.255], [0.884, 2.836, 9.983], [10.402, 6.494, 5.911], [3.685, 9.318, 21.907], [8.942, 9.313, 21.92], [4.832, 0.565, 22.341], [2.908, 9.39, 18.363], [4.552, 1.32, 12.922], [-0.094, 2.313, 20.523], [9.118, 2.08, 16.738], [5.157, 5.817, 20.522], [4.828, 4.068, 22.337], [1.147, 7.687, 18.637], [3.681, 5.814, 21.907], [7.688, 2.313, 20.336], [5.221, 0.901, 17.088], [1.023, 0.565, 20.805], [6.436, 3.986, 18.665], [-0.041, 8.321, 16.68], [1.762, 4.176, 14.975], [7.896, 5.853, 18.179], [-0.092, 9.314, 20.524], [7.683, 5.816, 20.336], [1.299, 0.426, 18.719], [1.621, 1.65, 16.254], [9.055, 4.178, 18.261], [1.018, 7.564, 20.801], [5.347, 4.072, 16.585], [2.258, 2.113, 18.119], [3.664, 7.397, 18.409], [2.392, 0.57, 22.28], [1.993, 0.065, 15.111], [10.085, 7.559, 22.335], [2.185, 6.021, 18.249], [4.827, 7.565, 22.338], [4.083, 0.614, 15.449], [6.528, 2.508, 16.57], [7.646, 0.565, 22.298], [5.093, 7.463, 16.958], [3.682, 2.314, 21.909], [6.757, 0.667, 18.674], [2.431, 5.811, 20.318], [9.992, 2.314, 14.195], [1.019, 4.063, 20.802], [2.437, 9.326, 20.32], [7.713, 0.535, 13.885], [5.163, 9.318, 20.528], [7.84, 2.558, 18.241], [3.76, 0.74, 18.506], [2.388, 4.066, 22.276], [8.94, 2.31, 21.919], [-0.097, 5.812, 20.519], [6.122, 5.773, 17.051], [7.642, 7.565, 22.293], [6.273, 4.065, 20.818], [10.085, 4.062, 22.337], [1.733, 1.249, 13.258], [2.435, 2.312, 20.319], [9.258, 9.843, 17.209], [2.389, 7.567, 22.27], [8.474, 5.417, 16.072], [7.504, 9.239, 17.934], [0.094, 9.98, 15.058], [8.937, 5.811, 21.918], [4.653, 8.093, 15.112], [7.642, 4.064, 22.292], [7.692, 9.322, 20.337], [8.884, 0.579, 15.383], [10.089, 0.562, 22.34], [6.506, 7.561, 18.722], [6.277, 0.566, 20.822], [3.466, 5.627, 16.528], [5.162, 2.315, 20.529], [6.272, 7.566, 20.819], [1.505, 4.044, 18.502], [10.186, 3.822, 16.047], [3.48, 2.885, 13.831], [2.419, 6.735, 14.322], [4.967, 9.379, 17.549], [2.007, 9.097, 16.56], [6.432, 4.731, 12.225], [3.27, 10.456, 11.776], [5.772, 10.33, 14.039], [0.982, 6.136, 16.487], [6.925, 10.443, 16.244]]}, "run_times": ["melt and quench of 2 cells with the learned potential PET-MAD, 64 runs (154 atoms): 2,004 to 4,438 s each on 4 vCPUs (AMD EPYC, Intel Xeon).", "r²SCAN relaxation, 128 runs (154 atoms): 98 to 738 s each on 16 vCPUs (AMD EPYC, Intel Xeon).", "HSE06 single point, 4 runs (154 atoms): 364 to 607 s each on 16 vCPUs (AMD EPYC)."]}